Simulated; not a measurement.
{"formula": "Hf0.75Ti0.25O2", "space_group": "P2_1/c", "property": "random alloy", "of": {"alloy": "Hf1-xTixO2", "x": 0.25}, "method": {"name": "r²SCAN on a special quasirandom cell of 120 atoms, at 0 K and without the entropy of mixing; the gap is HSE06's without spin–orbit coupling, self-consistent on one k-point, plus what a dense mesh adds in the end members, and with degenerate band edges averaged", "program": "The DFT code, and icet 4.0 for the arrangement"}, "notes": ["The distances are means over each shared site's 7 nearest atoms.", "The formation energy is relative to hcp Hf, ω-Ti (lower in r²SCAN than its usual form) and O₂ molecules.", "The TiO₂ on the hull lies 14 meV per atom below its usual form, which is in space group P4_2/mnm (COD 9001681).", "Coordinates of k are in the reciprocal axes of the conventional cell."], "caution": "Some of these results are doubtful; see the notes after them.", "structure": {"cell": {"a": 5.043, "b": 5.1, "c": 5.263, "beta": 99.37}, "sites": [[{"Hf": 0.75, "Ti": 0.25}, "4e", 0.2248, 0.0439, 0.2901], ["O", "4e", 0.0522, 0.7431, 0.5304], ["O", "4e", 0.4336, 0.1746, 0.6494]], "relaxed_in": "r²SCAN", "starting_structure": "one between the relaxed HfO2 and TiO2, both begun in the structure of HfO2, which is a measured one from the Crystallography Open Database"}, "values": {"band_gap_eV": 4.41, "band_gap_with_spin_orbit_eV": 4.41, "gap_type": null, "bowing_at_this_x_eV": null, "end_members_gaps_in_this_structure_eV": {"HfO2": 5.69, "TiO2": 3.84}, "mixing_energy_meV_per_atom": 18.3, "interaction_parameter_eV_per_shared_site": 0.293, "formation_energy_eV_per_atom": -3.655, "density_g_per_cm3": 8.84, "volume_Å3_per_atom": 11.13, "volume_above_vegards_law_percent": 0.7, "mean_nearest_neighbour_distances_Å": {"Hf–O": 2.14, "Ti–O": 2.08}}, "ground_state": {"method": "r²SCAN", "program": "dft", "energy_above_hull_meV_per_atom": 28}, "notes_on_the_results": {"notes": ["The conduction bottom has only 31% of its weight at zone-boundary point k = (0.5, 0, 0), unlike an end member's, so the gap counts as neither direct nor indirect. It may be narrower in a larger cell.", "The bowing has no value, since a band edge is unlike the end members'. Taken as they stand, the gaps would give 4.34 eV.", "Among measured and predicted phases the hull is of HfO2 (P2_1/c) and TiO2 (I4_1/amd), and lies 10 meV per atom below the end members in this structure, from which the mixing energy is taken.", "The structure is the supercell's average, in HfO2's symmetry, and the atoms lie up to 0.16 Å from its sites. A learned potential took the relaxation's first steps, and DFT finished it."], "on_the_method": {"known_error": "In our tests on 35 oxides of early transition metals to which it gave over 4 eV, HSE06's gap was always wider than the measured one, mostly an edge of absorption, by 1.0 eV on average."}}, "run_times": {"this_property": ["r²SCAN single point, 4 runs (12 atoms): from 9 s (48 k-points) to 20 s (280 k-points) on 4 vCPUs, summing to 54 s.", "r²SCAN relaxation (12 atoms, 72 k-points, 6 steps): 15 s on 4 vCPUs (Intel Xeon).", "r²SCAN single point with band energies (12 atoms, 72 k-points, bands at 147 k-points): 8 s on 16 vCPUs (Intel Xeon).", "r²SCAN single point with band energies, 3 runs (12 atoms, 72 k-points): from 9 s (bands at 10 k-points) to 12 s (bands at 11 k-points) on 4 vCPUs (Intel Xeon), summing to 32 s.", "r²SCAN+SOC single point with band energies (12 atoms, 48 k-points, bands at 15 k-points): 9 s on 16 vCPUs (Intel Xeon).", "The learned potential PET-MAD, first guess at the structure, which DFT may not use (12 atoms): 11 s on 4 vCPUs (AMD EPYC).", "r²SCAN single point, 4 runs (12 atoms): from 8 s (80 k-points) to 15 s (320 k-points) on 4 vCPUs (AMD EPYC), summing to 48 s.", "r²SCAN relaxation, 2 runs (12 atoms): 11 s (48 k-points, 5 steps) and 16 s (90 k-points, 7 steps) on 4 vCPUs (AMD EPYC).", "r²SCAN relaxation (120 atoms, 2×2×2 k-mesh, 7 steps): 1.7 min on 16 vCPUs (AMD EPYC).", "r²SCAN single point with band energies, 2 runs: 8 s (12 atoms, 90 k-points, bands at 181 k-points) and 26 s (120 atoms, 1 k-point, bands at 5 k-points) on 16 vCPUs (AMD EPYC).", "r²SCAN single point with band energies, 3 runs (12 atoms): from 5 s (10 k-points, bands at 5 k-points) to 10 s (90 k-points, bands at 48 k-points) on 4 vCPUs (AMD EPYC), summing to 21 s.", "The learned potential PET-MAD, relaxations of the shaken end members, with the choice of their supercell (120 atoms): 66 s on 4 vCPUs (AMD EPYC).", "HSE06 single point with band energies, 4 runs (12 atoms, bands at 5 k-points): from 11 s (40 k-points) to 16 s (10 k-points) on 16 vCPUs (AMD EPYC), summing to 54 s.", "icet and the learned potential PET-MAD, search for a special quasirandom structure, and its relaxation to start DFT from (120 atoms): 95 s on 4 vCPUs (AMD EPYC).", "r²SCAN+SOC single point with band energies, 2 runs (12 atoms, 10 k-points, bands at 5 k-points): 10 to 15 s each on 4 vCPUs (AMD EPYC).", "HSE06 single point with unfolded bands (120 atoms, 1 k-point, bands at 5 k-points): 83 min on 16 vCPUs (AMD EPYC).", "Together these used 23 vCPU-hours.", "Of these, the runs added for a random alloy's supercell (methods run: r²SCAN, a learned potential, HSE06, r²SCAN+SOC) used 23 vCPU-hours.", "A calculation may also rest on runs that weren't added for it.", "Its runs, timed or not, include those on its pure end members."]}}